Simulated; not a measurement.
{"formula": "Fe3Ti(PO4)6", "space_group": "R3", "property": "magnetic moments under pressure", "method": {"name": "r²SCAN+U (U = 2.5 eV on Fe and 1.4 eV on Ti), from cells of slightly less and more volume with the shape and atoms relaxed, at 0 K", "program": "dft", "known_error": "In our tests of r²SCAN on three strongly magnetic metals, the net moment's fall with pressure was within 12% of the measured one in two of them, but three times too small in YFe₂, and in 29 crystals whose d ln m/d ln V was 1 or more, another meta-GGA found no magnetic order in half, and typically differed by a factor of two in the rest."}, "notes": ["The remaining notes are on the crystal's structure and ground state.", "r²SCAN+U can choose the wrong magnetic order, or give one to a crystal that really has none."], "caution": "Some of these results are doubtful; see the notes after them.", "values": {"log_moment_slope_with_log_volume": 0.04, "hydrostatic_bulk_modulus_GPa": 28.9}, "structure": {"cell": {"a": 8.592, "c": 22.064}, "sites": [["Fe", "3a", 0, 0, 0], ["Fe", "3a", 0, 0, 0.2204], ["Fe", "3a", 0, 0, 0.5044], ["Ti", "3a", 0, 0, 0.7212], ["P", "9b", 0.0495, 0.3791, 0.2802], ["P", "9b", 0.049, 0.6696, 0.7796], ["O", "9b", -0.0024, 0.8147, 0.7713], ["O", "9b", 0.007, 0.821, 0.0566], ["O", "9b", 0.0406, 0.2062, 0.5578], ["O", "9b", 0.0782, 0.2191, 0.2697], ["O", "9b", 0.1348, 0.4819, 0.6188], ["O", "9b", 0.1786, 0.7282, 0.1238], ["O", "9b", 0.1527, 0.4802, 0.3369], ["O", "9b", 0.181, 0.7233, 0.8326]], "relaxed_in": "r²SCAN+U (U = 2.5 eV on Fe and 1.4 eV on Ti)", "starting_structure": "a calculated one from the Alexandria database"}, "ground_state": {"method": "r²SCAN+U", "program": "dft", "energy_above_hull_meV_per_atom": 157, "magnetic_order": "ferromagnetic", "kind_of_order_is_decided_in_this_method": false}, "notes_on_the_results": {"notes": ["With 2% less and more volume (steps of 0.02 in ln V), and the shape and atoms relaxed, in the same magnetic order, the pressure changes by +0.61 and −0.55 GPa, which is a bulk modulus of 28.9 GPa. Each 1% of volume changes a by 0.29% and c by 0.41%.", "The integral of the spin density's size, which is 0.60 μB per atom, changes by −0.04% when squeezed and by +0.10% when stretched, so d ln m/d ln V is 0.04. The net moment doesn't change.", "Its elastic constants give a hydrostatic bulk modulus of 31.7 GPa instead, so the modulus and any slopes are rough.", "The remaining notes are on the crystal's structure and ground state.", "The magnetic order is undecided, since the lowest states are too close to rank with confidence.", "The gap depends on the order: in r²SCAN+U and on the same k-points, another state, with opposed spins and no net moment, has a gap of 0.20 eV.", "The Fe ions lie on a symmetry axis and, by a rough count from the net moment, may have their d level partly filled. Uniform strains that split it led to no clearly lower state, but no run started from a Jahn–Teller distortion that alternates from ion to ion. So r²SCAN+U could have missed a gap that needs such a distortion, or an order of the orbitals or charges.", "The crystal comes out as a metal with its U, which suits insulators: a U favours moments, and an order of charges or orbitals that would open a gap can be missed."]}, "run_times": {"this_property": ["r²SCAN+U relaxation in a fixed cell, 5 runs (34 atoms, 6×6×6 k-mesh, spin-polarised): from 2.8 min (4 steps) to 5.7 min (9 steps) on 16 vCPUs (AMD EPYC), summing to 21 min."]}}